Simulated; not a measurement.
{"formula": "ZrFeNiAl", "space_group": "F-43m", "property": "magnetic moments under pressure", "method": {"name": "r²SCAN, from cells of slightly less and more volume with the shape and atoms relaxed, at 0 K", "program": "dft", "known_error": "In our tests of r²SCAN on three strongly magnetic metals, the net moment's fall with pressure was within 12% of the measured one in two of them, but three times too small in YFe₂, and in 29 crystals whose d ln m/d ln V was 1 or more, another meta-GGA found no magnetic order in half, and typically differed by a factor of two in the rest."}, "notes": ["The remaining notes are on the crystal's structure and ground state.", "r²SCAN puts the magnetic metals Cr, Fe and Co too low in energy beside many of their compounds, so one that has been made can seem unstable, most of all where that element is among its competing phases.", "r²SCAN can give a metal moments that are too large, or that the real one lacks, and can choose the wrong order."], "structure": {"cell": {"a": 6.105}, "sites": [["Zr", "4a", 0, 0, 0], ["Fe", "4c", 0.25, 0.25, 0.25], ["Ni", "4d", 0.75, 0.75, 0.75], ["Al", "4b", 0.5, 0.5, 0.5]], "relaxed_in": "r²SCAN", "starting_structure": "a calculated one from the Open Quantum Materials Database"}, "values": {"log_moment_slope_with_log_volume": 2.66, "hydrostatic_bulk_modulus_GPa": 140}, "ground_state": {"method": "r²SCAN", "program": "dft", "energy_above_hull_meV_per_atom": 116, "magnetic_order": "antiferromagnetic"}, "notes_on_the_results": {"notes": ["With 2% less and more volume (steps of 0.02 in ln V), and the shape and atoms relaxed, in the same magnetic order, the pressure changes by +2.96 and −2.66 GPa, which is a bulk modulus of 140 GPa.", "The integral of the spin density's size, which is 0.60 μB per atom, changes by −5.11% when squeezed and by +5.53% when stretched, so d ln m/d ln V is 2.66."]}, "run_times": {"this_property": ["r²SCAN relaxation in a fixed cell, 5 runs (8 atoms, 768 k-points, spin-polarised, 1 step): 9 to 51 s each on 16 vCPUs, summing to 1.8 min."]}}